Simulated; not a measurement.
{"formula": "Cs2RhBr2F4", "space_group": "I4/mmm", "property": "band gap", "method": {"name": "HSE06, without phonons or spin–orbit coupling", "program": "dft", "known_error": "In our one test on a magnet of a 4d or 5d metal HSE06's gap was about 2 eV wider than the measured one, and in 44 magnetic insulators of 3d metals it missed by 0.7 eV on average."}, "notes": ["An atomic sphere holds only a third to three quarters of a 4d or 5d ion's spin.", "Coordinates of k are in the reciprocal axes of the conventional cell.", "The remaining notes are on the crystal's structure and ground state.", "r²SCAN+rVV10 can choose the wrong magnetic order, or give one to a crystal that really has none."], "caution": "The crystal's structure or ground state is in some doubt; see the notes after the results.", "values": {"band_gap_eV": 1.71, "gap_type": "direct", "valence_top_at": "zone-boundary point k = (0, 0, 1)", "conduction_bottom_at": "zone-boundary point k = (0, 0, 1)", "least_direct_gap_eV": 1.71, "sizes_of_the_largest_moments_within_atomic_spheres_μB": {"Rh": 0.65}}, "structure": {"cell": {"a": 7.105, "c": 8.318}, "sites": [["Cs", "4d", 0, 0.5, 0.25], ["Rh", "2a", 0, 0, 0], ["Br", "4e", 0, 0, 0.2986], ["F", "8h", 0.1907, 0.1907, 0]], "relaxed_in": "r²SCAN+rVV10", "starting_structure": "a calculated one from the Alexandria database"}, "ground_state": {"method": "r²SCAN+rVV10", "program": "dft", "energy_above_hull_meV_per_atom": 34, "band_gap_eV": 0.35, "magnetic_order": "ferromagnetic", "kind_of_order_is_decided_in_this_method": false}, "notes_on_the_results": {"notes": ["Both edges belong to the minority spin.", "The remaining notes are on the crystal's structure and ground state.", "The magnetic order is undecided, since the lowest states are too close to rank with confidence.", "The gap depends on the order: in r²SCAN+rVV10 and on the same k-points, another state, with opposed spins and no net moment, has a gap that is 0.09 eV wider.", "The ground state leaves out spin–orbit coupling, which is strong on Rh, and can change or remove the moments, and with them the order and any gap."]}, "run_times": {"this_property": ["HSE06 single point (9 atoms, 32 k-points, spin-polarised): 10 s on 16 vCPUs (Intel Xeon)."]}}